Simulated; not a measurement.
{"formula": "Hf2CoIr", "space_group": "P4/mmm", "property": "relaxed structure and formation energy", "method": {"name": "r²SCAN", "program": "dft", "known_error": "On magnetic metals in our tests, it missed measured formation enthalpies by 0.08 eV per atom and volumes by 2% on average. Its competing phases and elements may have used any of our builds. Put on one zero, their energies agreed within 0.13 meV per atom in nine of ten, but about one magnetic run in fifty ended in another state."}, "notes": ["A learned potential took the relaxation's first steps, and DFT finished it. No distortion of lower symmetry was looked for, except any that an order of spins or orbitals brings, so the crystal may be unstable against one.", "The values with spin–orbit coupling rest on a further run, with no atom moved and the spins started along c. All the others leave it out.", "The hull is built from a list of measured and predicted phases of these elements, in the same method. Most of those were relaxed by a learned potential and then loosely by DFT, which in a few left the potential's cell as it was.", "In our tests the cohesive energies of 22 transition metals missed by 0.4 eV per atom on average, and a compound carries its elements' errors in proportion.", "The states at the Fermi level are averaged over about 0.1 eV.", "The formation energy is relative to hcp Hf, ferromagnetic fcc Co (lower in r²SCAN than its usual form) and fcc Ir.", "r²SCAN puts the magnetic metals Cr, Fe and Co too low in energy beside many of their compounds, so one that has been made can seem unstable, most of all where that element is among its competing phases. In our tests, the formation energies of CoSb, Co₂P, Zr₂Co, HfCo₂, FeGe, FeSi and Cr₃Si lay about 0.1 to 0.2 eV per atom above measured ones, but those of Pt's alloys with Cr or Fe (CrPt₃, FePt, FePt₃ and Fe₃Pt) lay about as far below.", "r²SCAN can give a metal moments that are too large, or that the real one lacks, and can choose the wrong order."], "values": {"formation_energy_eV_per_atom": -0.734, "energy_above_hull_meV_per_atom": 7, "cohesive_energy_eV_per_atom": 6.88, "band_gap_eV": 0.0, "states_at_fermi_level_per_eV_per_atom": 0.49, "unenhanced_sommerfeld_coefficient_mJ_per_K2_per_mol_of_atoms": 1.16, "density_g_per_cm3": 15.01, "volume_Å3_per_atom": 16.82, "magnetic_order": "ferromagnetic", "kind_of_order_is_decided_in_this_method": true, "net_moment_μB_per_formula_unit": 1.6, "formation_energy_with_spin_orbit_eV_per_atom": -0.744, "band_gap_with_spin_orbit_eV": 0.0, "states_at_fermi_level_with_spin_orbit_per_eV_per_atom": 0.5, "dimensions_of_bonding": 3, "is_polar": false, "nearest_neighbours_Å": {"Hf–Co": 2.8, "Hf–Ir": 2.8}, "neighbours": {"Hf": "4 Co at 2.80 Å, 4 Ir at 2.80 Å and 6 Hf (4 at 3.21 and 2 at 3.26 Å)", "Co": "8 Hf at 2.80 Å, 4 Ir at 3.21 Å and 2 Co at 3.26 Å", "Ir": "8 Hf at 2.80 Å, 4 Co at 3.21 Å and 2 Ir at 3.26 Å"}, "lowest_mixture_of_other_formulas": [{"formula": "HfCo", "space_group": "Pm-3m", "share_of_atoms": 0.5, "formation_energy_eV_per_atom": -0.412, "structure_is_from": "the Materials Project"}, {"formula": "HfIr", "space_group": "Cmcm", "share_of_atoms": 0.5, "formation_energy_eV_per_atom": -1.053, "structure_is_by_analogy": true}], "energy_above_that_mixture_meV_per_atom": -2}, "structure": {"cell": {"a": 4.542, "c": 3.262}, "sites": [["Hf", "2e", 0, 0.5, 0.5], ["Co", "1a", 0, 0, 0], ["Ir", "1c", 0.5, 0.5, 0]], "relaxed_in": "r²SCAN", "before_relaxation": {"source": "a calculated one from the Open Quantum Materials Database", "space_group": "P4/mmm", "cell": {"a": 4.48, "c": 3.326}, "sites": [["Hf", "2e", 0, 0.5, 0.5], ["Co", "1a", 0, 0, 0], ["Ir", "1c", 0.5, 0.5, 0]]}}, "notes_on_the_results": {"notes": ["The crystal lies 7 meV per atom above another structure of this formula, one from the Materials Project in space group Fm-3m. That structure has a formation energy of −0.741 eV per atom and 16.7 Å³ per atom, and is listed with 4 atoms in its primitive cell. On its own mesh of k-points, that structure's gap is zero in r²SCAN."]}, "run_times": {"relaxation_and_ground_state": ["The learned potential PET-OMat, first guess at the structure, which DFT may not use (4 atoms): 8 s on 4 vCPUs (AMD EPYC).", "r²SCAN single point, 15 runs: from 6 s (4 atoms, 648 k-points, light settings) to 27 s (8 atoms, 360 k-points, spin-polarised, light settings) on 4 vCPUs, summing to 3.0 min.", "r²SCAN single point, 6 runs (spin-polarised): from 17 s (16 atoms, 192 k-points, light settings) to 93 s (16 atoms, 792 k-points) on 16 vCPUs, summing to 3.4 min.", "r²SCAN relaxation (4 atoms, 512 k-points, spin-polarised, 5 steps): 16 s on 4 vCPUs (AMD EPYC).", "r²SCAN relaxation, 8 runs (spin-polarised): from 13 s (8 atoms, 256 k-points, 4 steps) to 3.0 min (16 atoms, 792 k-points, 4 steps) on 16 vCPUs (Intel Xeon), summing to 7.2 min.", "r²SCAN single point with band energies (4 atoms, 3,168 k-points, bands at 273 k-points, spin-polarised): 25 s on 16 vCPUs (Intel Xeon).", "r²SCAN single point with density of states (4 atoms, 2,662 k-points, spin-polarised): 24 s on 16 vCPUs (Intel Xeon).", "r²SCAN+SOC single point with density of states (4 atoms, 2,662 k-points): 36 s on 16 vCPUs (Intel Xeon).", "Together these used 3.4 vCPU-hours."]}}